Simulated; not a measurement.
{"formula": "Ba6Ge2F", "space_group": "P2_1/c", "property": "electric field gradients and quadrupole couplings", "method": {"name": "r²SCAN", "program": "dft", "known_error": "In our tests on 74 crystals, none a known magnet or with a U, 83 quadrupole couplings lay typically 10% from the measured ones, but small ones can be far off, and in four salts with nearly degenerate d orbitals Fe's Mössbauer splittings were mostly 1.6 to 3 times too large."}, "notes": ["The gradients are for atoms at rest. Vzz is the tensor's principal value of largest size. A coupling is the size of eQVzz/h, for the isotope's tabulated quadrupole moment Q (Stone, IAEA, INDC(NDS)-0833, 2021). A site's number counts its element's sites in the structure's order.", "The remaining notes are on the crystal's structure and ground state.", "r²SCAN can give a metal moments that are too large, or that the real one lacks, and can choose the wrong order."], "caution": "Some of these results are doubtful; see the notes after them.", "values": {"sites": {"Ba1": {"Vzz_1e21_V_per_m2": -11.4, "asymmetry": 0.72, "Vzz_axis": "at 81° to its shortest bond (to F)", "isotope": "137Ba", "quadrupole_coupling_size_MHz": 64.8, "highest_NQR_line_MHz": 35.1}, "Ba2": {"Vzz_1e21_V_per_m2": 11.2, "asymmetry": 0.86, "Vzz_axis": "at 58° to its shortest bond (to F)", "isotope": "137Ba", "quadrupole_coupling_size_MHz": 63.8, "highest_NQR_line_MHz": 35.7}, "Ba3": {"Vzz_1e21_V_per_m2": 8.62, "asymmetry": 0.64, "Vzz_axis": "at 29° to its shortest bond (to F)", "isotope": "137Ba", "quadrupole_coupling_size_MHz": 49.2, "highest_NQR_line_MHz": 26.2}, "Ge": {"Vzz_1e21_V_per_m2": 4.74, "asymmetry": 0.85, "isotope": "73Ge", "quadrupole_coupling_size_MHz": 22.5, "highest_NQR_line_MHz": 3.52}, "F": {"Vzz_1e21_V_per_m2": 0.68, "asymmetry": 0.96}}}, "structure": {"cell": {"a": 7.549, "b": 9.126, "c": 12.613, "beta": 125.42}, "sites": [["Ba", "4e", 0.1277, 0.0393, 0.2504], ["Ba", "4e", 0.2136, 0.6826, 0.0658], ["Ba", "4e", 0.3935, 0.159, 0.0617], ["Ge", "4e", 0.3027, 0.1204, 0.7458], ["F", "2a", 0, 0, 0]], "relaxed_in": "r²SCAN", "starting_structure": "a calculated one from the Alexandria database"}, "ground_state": {"method": "r²SCAN", "program": "dft", "energy_above_hull_meV_per_atom": 87, "magnetic_order": "ferromagnetic", "kind_of_order_is_decided_in_this_method": false}, "notes_on_the_results": {"notes": ["The run for the nuclei lost most of the crystal's weak moments, so its values aren't those of the magnetic state.", "At Ge and F, a coarser mesh of k-points may change the gradient by up to a quarter, or by 0.04 × 10²¹ V/m² where it is small.", "Where the asymmetry is near 1, Vzz's sign and axis say little.", "The remaining notes are on the crystal's structure and ground state.", "The magnetic order is undecided, since the lowest states are too close to rank with confidence."]}, "run_times": {"this_property": ["r²SCAN single point with electric field gradients, 2 runs (18 atoms, spin-polarised): 3.2 min (150 k-points) and 7.8 min (280 k-points) on 16 vCPUs (Intel Xeon)."]}}